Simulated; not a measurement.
{"formula": "VRh6Ge", "space_group": "P4/mmm", "property": "plasma frequency and Fermi velocity", "method": {"name": "r²SCAN", "program": "The DFT code and BoltzTraP2 26.3.1", "known_error": "In our tests on 28 metals, its plasma frequencies missed the measured ones by 13% in the median and were mostly too high, most of all in the magnets Fe and FeSn, at 1.7 and 2.6 times the measured."}, "notes": ["BoltzTraP2 interpolated the bands from 1125 irreducible k-points. The sums over the Fermi surface are at 300 K, without spin–orbit coupling. The plasma frequency is Drude's, unscreened. All electrons are taken to have one mean free path λ, which isn't calculated. Correlations that make electrons heavier are left out."], "structure": {"cell": {"a": 5.372, "c": 3.775}, "sites": [["V", "1a", 0, 0, 0], ["Rh", "2f", 0, 0.5, 0], ["Rh", "4k", 0.2455, 0.2455, 0.5], ["Ge", "1c", 0.5, 0.5, 0]], "relaxed_in": "r²SCAN", "starting_structure": "a calculated one from the Alexandria database"}, "values": {"plasma_frequency_eV": 4.73, "rms_fermi_velocity_1e5_m_per_s": 4.43, "resistivity_times_mean_free_path_1e-16_ohm_m2": 10.2, "lowest_plasma_frequency_eV": 4.71, "highest_plasma_frequency_eV": 4.78, "resistivity_times_mean_free_path_along_best_axis_1e-16_ohm_m2": 9.78, "resistivity_times_mean_free_path_along_worst_axis_1e-16_ohm_m2": 10.5}, "ground_state": {"method": "r²SCAN", "program": "dft", "energy_above_hull_meV_per_atom": 40, "magnetic_order": "none"}, "notes_on_the_results": {"notes": ["The plasma frequency is 4.71 eV in the ab plane and 4.78 along c, with a root mean square of 4.73. On their own k-mesh, these sums have 0.60 states per eV and atom at the Fermi level.", "The resistivity times λ is 10.5 × 10⁻¹⁶ Ω m² in the ab plane and 9.78 along c, with a harmonic mean of 10.2."]}, "run_times": {"this_property": ["r²SCAN single point with band energies, 2 runs (8 atoms, 432 k-points): 20 s (bands at 80 k-points) and 28 s (bands at 184 k-points) on 4 vCPUs (Intel Xeon).", "r²SCAN single point with band energies, 5 runs (8 atoms, 432 k-points): from 10 s (bands at 320 k-points) to 22 s (bands at 1,125 k-points) on 16 vCPUs (Intel Xeon), summing to 76 s.", "BoltzTraP2, band interpolation and Boltzmann transport, 4 runs (8 atoms): from 3 s (7 bands, 80 irreducible k-points) to 10 s (8 bands, 1,125 irreducible k-points) on 4 vCPUs (AMD EPYC), summing to 24 s.", "Together these used 25 vCPU-minutes."]}}